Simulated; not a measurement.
{"formula": "ZnWN2", "space_group": "P6_3/mmc", "property": "refractive index and optical absorption", "method": {"name": "r²SCAN by independent particles, moved to HSE06's gap, without excitons, local fields, phonons or spin–orbit coupling", "program": "dft", "known_error": "In our tests on 54 crystals with direct gaps over 1.2 eV, it missed the refractive index measured below the gap by 3% on average, while Abbe numbers were about a quarter too high, and absorption near the edge was often only half the measured."}, "notes": ["If p, d or f levels of W form a band edge, spin–orbit coupling mixes them, which can brighten a weak or forbidden transition, though not one that parity forbids, and can shrink the spread between polarisations.", "Coordinates of k are in the reciprocal axes of the conventional cell."], "caution": "The crystal's structure or ground state is in some doubt; see the notes after the results.", "structure": {"cell": {"a": 2.904, "c": 10.768}, "sites": [["Zn", "2a", 0, 0, 0], ["W", "2c", "1/3", "2/3", 0.25], ["N", "4f", "1/3", "2/3", 0.6294]], "relaxed_in": "r²SCAN", "starting_structure": "a calculated one from the Open Quantum Materials Database"}, "values": {"refractive_index_at_long_wavelengths": 3.29, "electronic_permittivity": 10.8, "refractive_index_at_589_nm": 3.64, "refractive_index_at_589_nm_by_polarisation": {"across c": 3.88, "along c": 3.09}, "birefringence_at_long_wavelengths": 0.539, "birefringence_at_589_nm": 0.796, "abbe_number": null, "onset_of_direct_absorption_at_1_per_μm_eV": 2.38, "onset_above_band_gap_eV": 1.43, "onset_of_direct_absorption_at_10_per_μm_eV": 2.79, "direct_absorption_at_589_nm_per_μm": 0, "efficiency_of_an_ideal_solar_cell_0.5_μm_thick_by_direct_absorption_percent": 4.3}, "ground_state": {"method": "r²SCAN", "program": "dft", "energy_above_hull_meV_per_atom": 35, "magnetic_order": "none"}, "notes_on_the_results": {"notes": ["Every transition is moved up by 0.59 eV, which makes the least direct gap 2.38 eV, as in HSE06. The band gap in HSE06 is 0.96 eV, and without phonons nothing is absorbed between the two.", "The transition across r²SCAN's least direct gap, at a point near k = (0.09, 0.08, 0), is weak: its Kane energy 2|p|²/m is 0.46 eV, as a mean over polarisations (0.68 across c and 0.00 along c). The first transition at that point whose mean Kane energy is 1 eV or more lies 0.69 eV higher.", "Some polarisation reaches 1 per μm at 2.38 eV, and at 2.78 eV all of them do, a spread of 0.39 eV. By axis, it is first reached at 2.38 eV across c and 2.78 eV along c.", "Up to 9 eV, the mean ε₂, smoothed, has peaks of 8.1 at 3.1 eV, 12 at 4.3 eV, 13 at 5.8 eV and 15 at 6.9 eV.", "The mean index rises by 0.3849 from 656 to 486 nm, for an Abbe number of 6.9, which doesn't count, since the crystal absorbs at or near those wavelengths.", "Sunlight (AM1.5G) offers 50.5 mA/cm² above the band gap of 0.96 eV, of which a film 500 nm thick on a mirror, with no reflection at its front, absorbs 7.6 by direct transitions. With only the radiative loss of a perfect absorber with that gap, a film's efficiency would be 4.3%. With so indirect a gap a real film also absorbs with a phonon's help, as silicon does, and could be far more efficient.", "The onsets share the error of HSE06's gap. In our tests on 27 semiconductors to which it gave under 1 eV, HSE06 missed the measured gap by 0.2 eV on average.", "The remaining notes are on the crystal's structure and ground state.", "Another structure of this formula, one built by analogy with a form of ZnMoN₂, in space group P6_3mc, lies 24 meV per atom below the crystal.", "In r²SCAN, a gap as narrow as this crystal's is often half the real one, or less."]}, "run_times": {"this_property": ["HSE06 single point with band energies (8 atoms, 243 k-points, bands at 2 k-points): 11 s on 16 vCPUs (AMD EPYC).", "HSE06 single point (8 atoms, 243 k-points): 13 s on 16 vCPUs (AMD EPYC).", "r²SCAN single point with independent-particle optics, 2 runs (8 atoms, 576 k-points): 9 s (1 k-point for the optics, 22 empty bands) and 6.7 min (30 empty bands) on 4 vCPUs.", "Together these used 34 vCPU-minutes."]}}